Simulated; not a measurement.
{"formula": "AcBi3S6", "space_group": "P2_1/m", "property": "point defect", "of": {"defect": "Eu on Bi's site", "site": ["Bi", "2e", 0.814, 0.25, 0.5206]}, "method": {"name": "HSE06 supercell at one k-point, with the atoms held where r²SCAN+rVV10 left them after a search in PBEsol, and corrected for its size", "program": "VASP 6.6.1, with our DFT code for the band gap and the permittivities, and pydefect 0.10.1 for the correction", "known_error": "Levels of a 4f shell weren't checked against measurement, but in r²SCAN Eu's lay 1.1 and 2.9 eV nearer the valence band, in two crystals, than an empirical model of spectra puts them."}, "notes": ["Charges from +2 to −2 were calculated, in a supercell of 60 atoms whose images lie 11.6 Å apart. There, at one mean-value k-point, away from Γ, VASP relaxed 19 defect structures with PBEsol, and then, with r²SCAN+rVV10, the best at each charge that the defect held. A relaxation stops, often at its first step in the second functional, once it is predicted to gain under 4 meV more in the first or 8 meV in the second, and that gain is counted. One that runs out of steps may have up to 50 meV left. The size correction (after Kumagai and Oba) uses a static permittivity of 22 to 51 by axis. Of three sites it is on the one that is lowest at a charge of 0, by 0.02 and 0.17 eV in PBEsol. Its other charges were started only there, and on another site its levels may differ.", "Where Eu has a partly filled d or f shell, its levels are less sure, since its structures and spins come from semilocal functionals, and a hybrid too can misplace such a shell. Spin–orbit coupling is left out, though it is strong in the f shell of Eu.", "Each charge's spin was set by Hund's rule. An electron that might trap itself beside it wasn't sought. Only the nearest neighbours are listed, so longer bonds may be left out.", "The remaining notes are on the crystal's structure and ground state.", "Without spin–orbit coupling, the gap in r²SCAN+rVV10 of a compound of Pb, Bi or Po can be far wider than the real one, as it is in PbTe and Bi₂Te₃.", "With spin–orbit coupling a gap in r²SCAN+rVV10 is usually too narrow, so it needn't be nearer the real one than the gap without."], "structure": {"cell": {"a": 11.604, "b": 4.088, "c": 11.766, "beta": 107.63}, "sites": [["Bi", "2e", 0.0551, 0.25, 0.1645], ["Bi", "2e", 0.3445, 0.25, 0.9042], ["Bi", "2e", 0.814, 0.25, 0.5206], ["Ac", "2e", 0.4545, 0.25, 0.3059], ["S", "2e", 0.0256, 0.25, 0.3835], ["S", "2e", 0.0996, 0.25, 0.9259], ["S", "2e", 0.3816, 0.25, 0.5353], ["S", "2e", 0.5745, 0.25, 0.8969], ["S", "2e", 0.6994, 0.25, 0.2486], ["S", "2e", 0.7572, 0.25, 0.7247]], "relaxed_in": "r²SCAN+rVV10", "starting_structure": "a calculated one from the Open Quantum Materials Database"}, "values": {"host_band_gap_eV": 2.04, "stable_charges": [0, -1], "transition_levels": [{"charges": "0/-1", "above_valence_band_eV": 0.91, "below_conduction_band_eV": 1.13}]}, "ground_state": {"method": "r²SCAN+rVV10", "program": "our DFT code", "energy_above_hull_meV_per_atom": 0, "magnetic_order": "none"}, "notes_on_the_results": {"notes": ["VASP then ran HSE06 on three of the defect's structures and on the perfect cell, with the atoms held. Those are the states that were stable in r²SCAN or might become so, with any other spin that lay lowest in PBEsol but that neither of the two could hold, and the hybrid hasn't tested any other charge. The valence-band top is the perfect cell's highest level, moved by r²SCAN's step from its k-point to the true top, and the gap of 2.0 eV is HSE06's by our DFT code. These values leave out spin–orbit coupling, which narrows the ground state's gap by 0.62 eV.", "As the Fermi level rises through the gap, the defect's charge goes from 0 to −1. (0/−1) lies 0.91 eV above the valence-band top and 1.13 eV below the conduction-band bottom. No positive state was found to be stable in the gap.", "Counting from the valence-band top, the study from r²SCAN+rVV10's energies, in the same gap, has (0/−1) at 1.08 eV.", "At a charge of 0, with six unpaired electrons and 96% of the atoms' spin on one Eu, it has 7 S at 2.85 to 3.18 Å, where Bi had 7 S at 2.68 to 3.32 Å. At a charge of −1, with seven unpaired electrons and 99% of the atoms' spin on one Eu, it has 7 S at 2.91 to 3.15 Å, where Bi had 7 S at 2.68 to 3.32 Å.", "In HSE06 some of the charge is in a band at a charge of −2, so that state is left out."]}, "run_times": {"this_property": ["Our DFT code, r²SCAN single point, 2 runs (20 atoms): 63 s (18 k-points) and 72 s (84 k-points) on 4 vCPUs (Intel Xeon).", "Our DFT code, r²SCAN single point with band energies, 3 runs (20 atoms, 18 k-points): from 47 s (bands at 35 k-points) to 75 s (bands at 67 k-points) on 4 vCPUs (Intel Xeon), summing to 3.2 min.", "Our DFT code, r²SCAN single point with band energies (20 atoms, 48 k-points, bands at 4 k-points): 26 s on 16 vCPUs (Intel Xeon).", "Our DFT code, HSE06 single point with band energies (20 atoms, 15 k-points, bands at 3 k-points): 1.9 min on 32 vCPUs (Intel Xeon).", "Our DFT code, r²SCAN DFPT Γ-point phonons, permittivity and Born charges with their ground state (20 atoms, 36 k-points, 144-point k-mesh for the field's response in a reduced basis): 36 min on 16 vCPUs (Intel Xeon).", "Our DFT code, r²SCAN DFPT permittivity and Born charges with their ground state (20 atoms, 120 k-points, 384-point k-mesh for the field's response in a reduced basis): 20 min on 16 vCPUs (Intel Xeon).", "pydefect, finite-size charge corrections, 19 runs: 2 to 3 s each on 4 vCPUs, summing to 43 s.", "Its runs, timed or not, include those on the perfect crystal, and the semilocal search for the defect's structures."]}}